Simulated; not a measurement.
{"formula": "VMoGaC", "space_group": "P6_3mc", "property": "plasma frequency and Fermi velocity", "method": {"name": "r²SCAN", "program": "The DFT code and BoltzTraP2 26.3.1", "known_error": "In our tests on 28 metals, its plasma frequencies missed the measured ones by 13% in the median and were mostly too high, most of all in the magnets Fe and FeSn, at 1.7 and 2.6 times the measured."}, "notes": ["BoltzTraP2 interpolated the bands from 236 irreducible k-points. The sums over the Fermi surface are at 300 K, without spin–orbit coupling. The plasma frequency is Drude's, unscreened. All electrons are taken to have one mean free path λ, which isn't calculated. Correlations that make electrons heavier are left out.", "These are the figures of the magnetic order that is given, and can change much with that order."], "caution": "The crystal's structure or ground state is in some doubt; see the notes after the results.", "structure": {"cell": {"a": 2.991, "c": 12.904}, "sites": [["V", "2b", "1/3", "2/3", 0], ["Mo", "2b", "1/3", "2/3", 0.3243], ["Ga", "2b", "1/3", "2/3", 0.659], ["C", "2a", 0, 0, 0.4188]], "relaxed_in": "r²SCAN", "starting_structure": "a calculated one from the Open Quantum Materials Database"}, "values": {"plasma_frequency_eV": 3.9, "rms_fermi_velocity_1e5_m_per_s": 4.23, "resistivity_times_mean_free_path_1e-16_ohm_m2": 14.3, "lowest_plasma_frequency_eV": 1.63, "highest_plasma_frequency_eV": 4.64, "resistivity_times_mean_free_path_along_best_axis_1e-16_ohm_m2": 10.3, "resistivity_times_mean_free_path_along_worst_axis_1e-16_ohm_m2": 64.5}, "ground_state": {"method": "r²SCAN", "program": "dft", "energy_above_hull_meV_per_atom": 32, "magnetic_order": "antiferromagnetic"}, "notes_on_the_results": {"notes": ["The plasma frequency is 4.64 eV in the ab plane and 1.63 along c, with a root mean square of 3.90. On their own k-mesh, these sums have 0.41 states per eV and atom at the Fermi level.", "The resistivity times λ is 10.3 × 10⁻¹⁶ Ω m² in the ab plane and 64.5 along c, with a harmonic mean of 14.3.", "The remaining notes are on the crystal's structure and ground state.", "DFT often gives a metal weak moments that the real one lacks, so this one's may not be real."]}, "run_times": {"this_property": ["r²SCAN single point with band energies, 3 runs (8 atoms, 1,156 k-points, spin-polarised): from 15 s (bands at 111 k-points) to 37 s (bands at 236 k-points) on 16 vCPUs, summing to 76 s.", "BoltzTraP2, band interpolation and Boltzmann transport, 2 runs (8 atoms, 12 bands): 8 s (111 irreducible k-points) and 10 s (236 irreducible k-points) on 4 vCPUs (AMD EPYC).", "Together these used 21 vCPU-minutes."]}}